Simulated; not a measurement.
{"property": "segregation of a dopant, solute or vacancy to a planar fault", "host": "Cu", "host_structure": "fcc", "fault": "intrinsic stacking fault on (1 1 1)", "guest": "Ni on a site of Cu", "series": ["Guests on sites of Cu at the intrinsic stacking fault on (1 1 1) in fcc Cu"], "definition": "A segregation energy is that of the cell with the guest at a site, less that with it at the reference, 11.4 Å from the fault's middle. A negative one means that the fault binds the guest.", "method": "r²SCAN, with plane waves and PAW, in a fixed periodic cell of 132 sites, in which the faults lie 23 Å apart and the guest 8.8 Å from its images. The learned potential PET-MAD, which knows no charge, relaxed 15 starts, with the guest or its neighbours pushed off each site. r²SCAN relaxed every atom, from each ideal site, keeping each start's symmetry. The plane waves faded out smoothly about a cutoff of 480 eV, with Gaussian smearing of 0.2 eV, and energies are taken to zero width. It was relaxed on 4×4×1 k-points, and its energy is on 7×7×2. The DFT code's search for lower electronic states ran on each final structure, on the coarser mesh, and included magnetic ones. PBEsol and RPBE repeated the main sites as single points on r²SCAN's structures, at 360 and 360 eV. The structures were scaled by 0.997 for PBEsol and 1.027 for RPBE, which brings the pure host to that functional's own volume. There is no spin–orbit coupling, and no vibration or temperature. Neighbours are listed out to 3.08 Å, or to 1.22 times the nearest one's distance if that is more.", "known_errors": "No segregation energy has been checked directly. The changes that they imply in an intrinsic fault's energy missed their check against four measured alloys of Cu and Ag, with 5 to 10% of solute: all fell, as measured, but the median error was 75% (8 mJ/m²), and the three of Cu fell too far. Wider or longer cells, or denser k-meshes, moved the energies of ten substitutional solutes in nonmagnetic elemental metals by 0.005 eV (5%) on average, and at most by 0.02. Larger cells weren't tried in compounds. A search with three times the starts and no symmetry changed one of 13 cases drawn at random, none of them an interstitial, by over 0.01 eV. That was Ni in TiN, by 0.06, which can leave its site in several directions. A metal's expansion is an estimate, corrected by the finer mesh's stress and a guessed stiffness, and can differ by 0.05 Å from its relaxed structure's.", "segregation_energy_on_the_site_nearest_the_fault's_middle_eV": {"r2SCAN": 0.027, "PBEsol": 0.027, "RPBE": 0.023}, "agreement": "The methods agree on the sign. They span 0.004, or 16% of their mean size.", "lowest_site_near_the_fault": {"height_ang": -5.17, "segregation_energy_eV": {"r2SCAN": -0.005, "PBEsol": -0.005, "RPBE": -0.004}}, "sites": [{"height_ang": -1.04, "segregation_energy_eV": {"r2SCAN": 0.027, "PBEsol": 0.027, "RPBE": 0.023}, "r2SCAN": {"without_the_guest": {"stacking": "hexagonal", "neighbours_ang": "9 Cu at 2.529, 3 Cu at 2.535", "bader_charge_e": 0.0}, "neighbours_ang": "9 Cu at 2.517, 3 Cu at 2.526", "move_off_the_site_ang": 0.0, "bader_charge_e": -0.08, "segregation_on_the_coarser_mesh_eV": 0.028}}, {"height_ang": -3.1, "segregation_energy_eV": {"r2SCAN": 0.001, "PBEsol": 0.002, "RPBE": 0.002}, "r2SCAN": {"without_the_guest": {"stacking": "cubic", "neighbours_ang": "12 Cu at 2.528", "bader_charge_e": 0.0}, "neighbours_ang": "9 Cu at 2.515, 3 Cu at 2.519", "move_off_the_site_ang": 0.0, "bader_charge_e": -0.08, "segregation_on_the_coarser_mesh_eV": 0.004}}, {"height_ang": -5.17, "segregation_energy_eV": {"r2SCAN": -0.005, "PBEsol": -0.005, "RPBE": -0.004}, "r2SCAN": {"without_the_guest": {"stacking": "cubic", "neighbours_ang": "12 Cu at 2.528", "bader_charge_e": 0.0}, "neighbours_ang": "12 Cu at 2.516", "move_off_the_site_ang": 0.0, "bader_charge_e": -0.08, "segregation_on_the_coarser_mesh_eV": -0.002}}, {"height_ang": -9.3, "segregation_energy_eV": {"r2SCAN": 0.0}, "r2SCAN": {"without_the_guest": {"stacking": "cubic", "neighbours_ang": "12 Cu at 2.528", "bader_charge_e": 0.0}, "neighbours_ang": "12 Cu at 2.516", "move_off_the_site_ang": 0.0, "bader_charge_e": -0.08, "segregation_on_the_coarser_mesh_eV": 0.0}}, {"height_ang": 11.36, "role": "the reference", "stands_at_eV": 0.0, "r2SCAN": {"without_the_guest": {"stacking": "cubic", "neighbours_ang": "12 Cu at 2.528", "bader_charge_e": 0.0}, "neighbours_ang": "12 Cu at 2.516", "move_off_the_site_ang": 0.0, "bader_charge_e": -0.08}}], "change_in_the_fault's_energy_for_each_percent_of_those_sites_mJ_per_m2": {"about": "It's an estimate for dilute guests spread at random, with no segregation. One part sums the energies on the 6 atomic planes of Cu nearest the fault, and is uncertain by about 0.9, from the reference alone. The other is from the fault's own stress, as each per cent changes the lattice by −0.038%, taken as alike along all axes.", "r2SCAN": 1.2, "its_parts": {"from_the_sites": 1.3, "from_the_lattice": -0.1}}, "relaxation_volume_at_the_reference_from_the_cell's_pressure_r2SCAN_ang3": -1.3, "clean_fault_r2SCAN": {"energy_mJ_per_m2": 50.4, "expansion_along_the_normal_ang": 0.01, "volume_for_each_site_ang3": 11.43}, "perfect_crystal_r2SCAN": {"space_group": "Fm-3m (225)", "unstrained_cell_to_which_the_indices_refer": {"a_ang": 3.576, "b_ang": 3.576, "c_ang": 3.576, "alpha": 90.0, "beta": 90.0, "gamma": 90.0}, "bulk_modulus_at_fixed_shape_and_sites_GPa": 162}, "structures_r2SCAN": {"about": "The atoms are those nearest the guest, in Å from it, with z along the fault's normal.", "cell_ang": [[7.585, -4.379, 0.0], [0.0, 8.759, 0.0], [0.0, 0.0, 22.719]], "at_a_height_of_-1.04_ang": ["Ni 0.000 0.000 0.000", "Cu 1.258 0.726 -2.055", "Cu 1.260 2.179 0.004", "Cu 2.517 0.001 0.004", "Cu 0.000 -1.453 -2.055", "Cu -1.257 -2.180 0.004", "Cu 1.257 -2.180 0.004", "Cu -1.258 0.726 -2.055", "Cu -2.517 0.001 0.004", "Cu -1.260 2.179 0.004", "Cu 1.257 0.726 2.068", "Cu 0.000 -1.451 2.068", "Cu -1.257 0.726 2.068", "Cu -2.528 -1.460 -2.061", "Cu 2.528 -1.460 -2.061", "Cu 0.000 2.920 -2.061", "Cu -2.529 -1.460 2.076", "Cu 2.529 -1.460 2.076", "Cu 0.000 2.920 2.076", "Cu 0.000 0.000 4.140", "Cu -1.264 -0.730 -4.124", "Cu 0.000 1.460 -4.124", "Cu 1.264 -0.730 -4.124", "Cu 2.527 2.918 -2.061", "Cu 3.791 0.729 -2.061", "Cu -3.790 -2.188 0.004", "Cu -1.264 -3.648 -2.061", "Cu 1.264 -3.648 -2.061", "Cu 0.000 4.376 0.004", "Cu -3.791 0.729 -2.061"], "at_the_reference": ["Ni 0.000 0.000 0.000", "Cu 1.258 0.726 -2.053", "Cu -1.258 -0.726 2.053", "Cu 1.258 -0.726 2.053", "Cu 0.000 -1.453 -2.053", "Cu 0.000 1.453 2.053", "Cu -1.258 0.726 -2.053", "Cu 1.258 2.180 0.000", "Cu 2.517 0.000 0.000", "Cu -1.258 -2.180 0.000", "Cu 1.258 -2.180 0.000", "Cu -2.517 0.000 0.000", "Cu -1.258 2.180 0.000", "Cu 2.530 1.461 2.063", "Cu -2.530 -1.461 -2.063", "Cu 0.000 -2.921 2.063", "Cu 2.530 -1.461 -2.063", "Cu -2.530 1.461 2.063", "Cu 0.000 2.921 -2.063", "Cu 1.264 0.730 4.123", "Cu -1.264 -0.730 -4.123", "Cu 0.000 -1.460 4.123", "Cu 1.264 -0.730 -4.123", "Cu -1.264 0.730 4.123", "Cu 0.000 1.460 -4.123", "Cu -3.791 -0.728 2.062", "Cu 2.526 2.919 -2.062", "Cu -2.526 -2.919 2.062", "Cu 3.791 0.728 -2.062", "Cu -1.265 -3.647 -2.062"]}, "run_times": ["r²SCAN relaxation of the perfect crystal, in the DFT code (1 atoms): 12 s on 8 vCPUs (AMD EPYC).", "r²SCAN relaxation of a fault, with single points of it and of the perfect crystal, in the DFT code (11 atoms): 221 s on 16 vCPUs (AMD EPYC).", "a search of a guest's sites and forms on the learned potential PET-MAD (132 atoms): 51 s on 16 vCPUs (AMD EPYC).", "r²SCAN runs of the wide cell without a guest, in the DFT code, 2 runs (132 atoms): 44 to 160 s each on 16 vCPUs (AMD EPYC).", "r²SCAN relaxation and single point of a guest at one site, in the DFT code, 5 runs (132 atoms): 653 to 974 s each on 16 vCPUs (AMD EPYC).", "PBEsol search for the perfect crystal's volume, in the DFT code (1 atoms): 4 s on 8 vCPUs (AMD EPYC).", "PBEsol single points on r²SCAN's structures, in the DFT code, 4 runs (132 atoms): 338 to 588 s each on 16 vCPUs (AMD EPYC).", "RPBE search for the perfect crystal's volume, in the DFT code (1 atoms): 6 s on 8 vCPUs (AMD EPYC).", "RPBE single points on r²SCAN's structures, in the DFT code, 4 runs (132 atoms): 231 to 454 s each on 16 vCPUs (AMD EPYC)."]}